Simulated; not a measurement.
{"formula": "RbNaCa2Cl6", "space_group": "R3", "property": "refractive index and optical absorption", "method": {"name": "r²SCAN+rVV10 by independent particles, moved to HSE06's gap, without excitons, local fields, phonons or spin–orbit coupling", "program": "dft", "known_error": "In our tests on 54 crystals with direct gaps over 1.2 eV, it missed the refractive index measured below the gap by 3% on average, while Abbe numbers were about a quarter too high, and absorption near the edge was often only half the measured."}, "notes": ["The onsets rest on HSE06's gap, which is too narrow in such halides, and leave out excitons, which lower a real edge and so take back part of that error. In our tests on five, that gap lay from 1.5 eV under the measured edge of absorption to 0.3 above it.", "The remaining notes are on the crystal's structure and ground state.", "The gap of a halide in r²SCAN+rVV10 is typically 25 to 35% too narrow, by our tests."], "structure": {"cell": {"a": 7.259, "c": 18.554}, "sites": [["Rb", "3a", 0, 0, 0], ["Na", "3a", 0, 0, 0.4675], ["Ca", "3a", 0, 0, 0.2625], ["Ca", "3a", 0, 0, 0.7713], ["Cl", "9b", 0.0067, 0.3738, 0.5216], ["Cl", "9b", 0.0144, 0.5785, 0.0249]], "relaxed_in": "r²SCAN+rVV10", "starting_structure": "a calculated one from the Alexandria database"}, "values": {"refractive_index_at_long_wavelengths": 1.62, "electronic_permittivity": 2.64, "refractive_index_at_589_nm": 1.64, "refractive_index_at_589_nm_by_polarisation": {"across c": 1.65, "along c": 1.64}, "birefringence_at_long_wavelengths": 0.006, "birefringence_at_589_nm": 0.006, "abbe_number": 46, "onset_of_direct_absorption_at_1_per_μm_eV": 6.79, "onset_above_band_gap_eV": 0.09, "onset_of_direct_absorption_at_10_per_μm_eV": 7.46, "direct_absorption_at_589_nm_per_μm": 0, "efficiency_of_an_ideal_solar_cell_0.5_μm_thick_by_direct_absorption_percent": 0.0}, "ground_state": {"method": "r²SCAN+rVV10", "program": "dft", "energy_above_hull_meV_per_atom": 33, "magnetic_order": "none"}, "notes_on_the_results": {"notes": ["Every transition is moved up by 0.75 eV, which makes the least direct gap 6.73 eV, as in HSE06. The band gap in HSE06 is 6.70 eV, and without phonons nothing is absorbed between the two.", "The transition across r²SCAN+rVV10's least direct gap, at Γ, is allowed: its Kane energy 2|p|²/m is 1.40 eV, as a mean over polarisations (2.1 across c and 0.00 along c). That is summed over the 2 transitions within about 0.03 eV of the lowest. Another strong transition lies only 0.03 eV higher, and isn't counted.", "The polarisations' onsets lie close together: their spread, from where one reaches 1 per μm to where all do, is 0.05 eV.", "Up to 14 eV, the mean ε₂, smoothed by 0.1 eV, has peaks of 3.9 at 8.3 eV, 3.8 at 9.5 eV, 3.4 at 10.6 eV and 2.4 at 12.9 eV."]}, "run_times": {"this_property": ["HSE06 single point with band energies (10 atoms, 25 k-points, bands at 4 k-points): 24 s on 16 vCPUs (Intel Xeon).", "r²SCAN+rVV10 single point with independent-particle optics (10 atoms, 4×4×4 k-mesh, 105 bands, k·p interpolation between the k-points): 1.8 min on 4 vCPUs (Intel Xeon).", "r²SCAN+rVV10 single point with independent-particle optics (10 atoms, 4×4×4 k-mesh, 1 k-point for the optics, 42 empty bands): 45 s on 4 vCPUs (Intel Xeon).", "Together these used 17 vCPU-minutes."]}}